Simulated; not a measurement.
{"formula": "EuTa2O6", "space_group": "Pnma", "property": "orbital make-up of the electronic states", "method": {"name": "r²SCAN, with Löwdin's projections of the states", "program": "our DFT code", "known_error": "In our tests on 61 crystals, our DFT code and VASP agreed within 0.05 eV on a centre and 1 point on a share nine times in ten, but another choice of orbitals often changes a share by 10 to 60% of itself, and typically moves a centre by 0.1 eV, or by 0.3 for an early metal's d and 0.7 for a metal's p."}, "notes": ["Our DFT code projects the states on free atoms' orbitals, made orthogonal by Löwdin's method, and our own script averages over energy, so counts and shares are approximate.", "A shell's centre is the mean energy of the middle 80% of its filled states, over all its element's atoms, and its marks are the means around their 10% and 90% points. Its count includes its share of the bonds, so a formally empty shell has one too.", "What a shell has below the lowest energy that is counted, as in the 2s bands of N, O and F, is left out, so its count can be short.", "Energies are from the valence-band top, and states are counted down to −12 eV. A shell may have gaps between its marks, so its centre is a mean and needn't be a level. Weight in a distant band can pull a mark far out, and the centre too.", "The shares of the highest filled and the lowest empty state are means over any states that are degenerate with them. Those within 0.3 eV can differ, since a flatter band nearby can outweigh that state.", "The rest of the states lies in shells that aren't named, such as most elements' outer s, or in no orbital, as between the atoms. Most metals' empty p shells aren't projected on, so their neighbours' counts and shares take in part of that weight.", "The d shell of Eu is wide enough to take in part of the neighbours' states, so its weight in the filled states can be too high.", "These states are calculated without spin–orbit coupling, which would split Eu 4f and Ta 5d, and could mix or swap the make-up of the band edges.", "The remaining notes are on the crystal's structure and ground state.", "r²SCAN can make the volume of a compound of divalent Eu 5% too small.", "r²SCAN puts europium's filled 4f states too high, so the real gap may be much wider than r²SCAN's.", "The ground state's band edges weren't searched for again with spin–orbit coupling, so its gap with that may be too wide. The ground state's two gaps alone don't show whether spin–orbit coupling has inverted the bands.", "r²SCAN can choose the wrong magnetic order, or give one to a crystal that really has none."], "structure": {"cell": {"a": 11.095, "b": 7.63, "c": 5.518}, "sites": [["Eu", "4c", 0.0425, 0.25, 0.0431], ["Ta", "8d", 0.1417, 0.5038, 0.54], ["O", "4c", 0.1458, 0.25, 0.4612], ["O", "4c", 0.3732, 0.25, 0.1428], ["O", "8d", 0.0238, 0.5373, 0.2774], ["O", "8d", 0.2122, 0.0518, 0.8665]], "relaxed_in": "r²SCAN", "starting_structure": "a measured one from the Crystallography Open Database"}, "values": {"filled_shells": {"Eu 5d": {"electrons_per_atom": 0.8, "centre_eV": -6.36, "lower_mark_eV": -8.3, "upper_mark_eV": -4.5}, "Eu 4f": {"electrons_per_atom": 6.8, "centre_eV": -0.17, "lower_mark_eV": -0.3, "upper_mark_eV": -0.1}, "Ta 5d": {"electrons_per_atom": 2.3, "centre_eV": -7.27, "lower_mark_eV": -8.6, "upper_mark_eV": -4.7}, "O 2p": {"electrons_per_atom": 4.9, "centre_eV": -5.97, "lower_mark_eV": -8.2, "upper_mark_eV": -4.3}}, "shares_within_0.3_eV_of_the_valence_band_top_percent": {"Eu 4f": 96, "Ta 5d": 3, "O 2p": 1}, "shares_within_0.3_eV_of_the_conduction_band_bottom_percent": {"Ta 5d": 71, "Eu 4f": 21, "O 2p": 6, "Eu 5d": 1, "the rest": 1}, "shares_of_the_highest_filled_state_percent": {"Eu 4f": 96, "O 2p": 2, "Ta 5d": 2, "Eu 5d": 1}, "shares_of_the_lowest_empty_state_percent": {"Eu 4f": 61, "Ta 5d": 37, "O 2p": 1}}, "ground_state": {"method": "r²SCAN", "program": "our DFT code", "energy_above_hull_meV_per_atom": 0, "magnetic_order": "antiferromagnetic"}, "run_times": {"this_property": ["Our DFT code, r²SCAN single point with density of states (36 atoms, 72 k-points, 400-point k-mesh for the density of states, spin-polarised): 6.5 min on 16 vCPUs (AMD EPYC)."]}}